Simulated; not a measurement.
{"formula": "Tb(IO3)3", "space_group": "P2_1/c", "property": "band gap", "method": {"name": "HSE06, without phonons or spin–orbit coupling, but for the values that name the coupling", "program": "our DFT code", "known_error": "In our tests on crystals other than halides to which it gave 4 to 6 eV, HSE06 missed 14 measured band gaps by 0.4 eV on average, nearly always too narrow, and 28 edges of absorption by as much, either way."}, "notes": ["Real 4f levels can lie within the gap, and absorb light below it.", "Coordinates of k are in the reciprocal axes of the conventional cell.", "The remaining notes are on the crystal's structure and ground state.", "Tb is calculated as trivalent, with its 4f electrons held in the core, so their moment and levels are left out. Its PAW file is pslibrary's, regenerated with an added f projector that was set by agreement with VASP.", "The ground state's values with spin–orbit coupling are our DFT code's without it, plus the changes that VASP finds in r²SCAN, since our DFT code can't add it with our PAW files that hold 4f electrons in the core."], "values": {"band_gap_eV": 5.01, "gap_type": "indirect", "valence_top_at": "Γ", "conduction_bottom_at": "zone-boundary point k = (0.5, 0, 0)", "least_direct_gap_eV": 5.06, "least_direct_gap_at": "Γ", "band_gap_with_spin_orbit_eV": 4.96, "least_direct_gap_with_spin_orbit_eV": 4.97}, "structure": {"cell": {"a": 8.739, "b": 6.019, "c": 16.55, "beta": 114.61}, "sites": [["Tb", "4e", 0.1462, 0.2118, 0.1029], ["I", "4e", 0.0757, 0.185, 0.3563], ["I", "4e", 0.3564, 0.6478, 0.5213], ["I", "4e", 0.4185, 0.5985, 0.8012], ["O", "4e", 0.0569, 0.0583, 0.6882], ["O", "4e", 0.0915, 0.6083, 0.6691], ["O", "4e", 0.1184, 0.1222, 0.4704], ["O", "4e", 0.1288, 0.6211, 0.4892], ["O", "4e", 0.3432, 0.5877, 0.8883], ["O", "4e", 0.3423, 0.1746, 0.2557], ["O", "4e", 0.354, 0.0694, 0.9423], ["O", "4e", 0.3635, 0.0121, 0.6363], ["O", "4e", 0.3954, 0.0257, 0.1183]], "relaxed_in": "r²SCAN", "starting_structure": "a calculated one from the Materials Project"}, "ground_state": {"method": "r²SCAN", "program": "our DFT code", "energy_above_hull_meV_per_atom": 0, "band_gap_eV": 4.02, "band_gap_with_spin_orbit_eV": 3.97, "magnetic_order_without_4f_moments": "none"}, "notes_on_the_results": {"notes": ["The gap with spin–orbit coupling is HSE06's, less the 0.05 eV that the coupling takes from the gap in VASP's r²SCAN on this structure. That is only an estimate. The least direct gap with it is estimated in the same way. The coupling can't be added in our DFT code, since our PAW files with 4f electrons in the core are only scalar-relativistic.", "The remaining notes are on the crystal's structure and ground state.", "Tb's filled 4f level can really lie above the anions' bands, and narrow the gap greatly. Tb₂O₃'s measured optical gap is 3.8 eV (quoted by Gillen et al., arXiv:1208.0503), while in our test HSE06 gave 5.1 with Tb's 4f shell frozen."]}, "run_times": {"this_property": ["Our DFT code, HSE06 single point with band energies (52 atoms, 9 k-points, bands at 8 k-points): 8.4 min on 32 vCPUs (AMD EPYC)."]}}